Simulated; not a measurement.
{"formula": "C2H10CdCl4N2", "space_group": "P2_1/c", "property": "surface energy and band edges", "of": {"face": "(0 0 1)", "termination": "Cl (out of HCl), with H (out of HCl) at 0.73 Å, H at 0.91 Å, C at 1.82 Å, NHCl at 1.92 Å, CdH4 at 2.14 Å, NHCl at 2.35 Å, C at 2.46 Å, H at 3.37 Å, HCl at 3.58 Å, HCl at 4.31 Å and H at 4.53 Å beneath it as cut"}, "method": {"name": "r²SCAN+rVV10 on a slab", "program": "dft"}, "notes": ["The cut isn't flat, but goes round some atoms.", "The slab is bare and stoichiometric. A learned potential (PET-OMat) chose its cut and starting positions, from which r²SCAN+rVV10 relaxed it.", "The remaining notes are on the crystal's structure and ground state.", "The gap in r²SCAN+rVV10 is typically 20 to 30% too narrow, by our tests."], "caution": "Some of these results are doubtful; see the notes after them.", "structure": {"cell": {"a": 8.602, "b": 7.313, "c": 7.235, "beta": 92.7}, "sites": [["N", "4e", 0.2823, 0.0192, 0.4725], ["H", "4e", 0.1923, 0.55, 0.0321], ["H", "4e", 0.2698, 0.4933, 0.8302], ["H", "4e", 0.2714, 0.1575, 0.5016], ["H", "4e", 0.4392, 0.6979, 0.0125], ["H", "4e", 0.4401, 0.535, 0.1944], ["Cd", "2a", 0, 0, 0], ["C", "4e", 0.4349, 0.5521, 0.0443], ["Cl", "4e", 0.0397, 0.7029, 0.2041], ["Cl", "4e", 0.2967, 0.0498, 0.0296]], "relaxed_in": "r²SCAN+rVV10", "starting_structure": "a measured one from the Crystallography Open Database", "slab": {"atoms": 76, "thickness_A": 14.5, "surface_cell": {"a": 7.31, "b": 8.6, "gamma": 90.0}}}, "values": {"surface_energy_J_per_m2": null, "ionisation_energy_eV": null, "electron_affinity_eV": null}, "ground_state": {"method": "r²SCAN+rVV10", "program": "dft", "energy_above_hull_meV_per_atom": 59, "magnetic_order": "none"}, "notes_on_the_results": {"notes": ["More than 3.5 Å below the face, neighbouring atoms move 0.5 Å against each other as the slab relaxes, so it may no longer be a piece of this crystal. So its figures are unreliable, and none is given as a value.", "The cut breaks 3.2 Cd–Cl (2.64 Å) bonds per nm², besides 6.4 H–Cl (2.16 to 2.22 Å) contacts, for the two new faces together."], "on_the_method": {"known_error": "None applies, since it gives no value."}}, "run_times": {"this_property": ["The learned potential PET-OMat, first guess at the structure, which DFT may not use (38 atoms): 13 s on 4 vCPUs (AMD EPYC).", "The learned potential PET-OMat, screening and relaxations of candidate slabs, 4 runs: from 3.4 min (at most 128 atoms, 1 face) to 18 min (at most 128 atoms, 12 faces) on 16 vCPUs (AMD EPYC), summing to 34 min.", "r²SCAN+rVV10 relaxation in a fixed cell, 9 runs (cell with vacuum): from 24 s (76 atoms, 6 k-points, 5 steps) to 49 s (114 atoms, 6 k-points, 7 steps) on 16 vCPUs (AMD EPYC), summing to 5.8 min.", "r²SCAN+rVV10 single point, 17 runs: from 6 s (38 atoms, 36 k-points) to 33 s (114 atoms, 9 k-points, cell with vacuum) on 16 vCPUs, summing to 5.0 min.", "r²SCAN+rVV10 single point with band energies, 5 runs: from 6 s (38 atoms, 3×3×3 k-mesh, bands at 1 k-point) to 52 s (114 atoms, 9 k-points, bands at 20 k-points, cell with vacuum) on 16 vCPUs (AMD EPYC), summing to 3.1 min.", "r²SCAN+rVV10 single point with band energies (38 atoms, 12 k-points, bands at 1 k-point): 18 s on 4 vCPUs (Intel Xeon).", "HSE06 single point with band energies (38 atoms, 12 k-points, bands at 2 k-points): 17 s on 16 vCPUs (AMD EPYC).", "HSE06 single point, 4 runs (76 atoms, 4 k-points, cell with vacuum): 45 to 74 s each on 16 vCPUs (AMD EPYC), summing to 3.6 min.", "Together these used 14 vCPU-hours.", "These runs were for 5 cuts of its faces together."]}}